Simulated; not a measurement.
{"formula": "CsK2Sb", "space_group": "Fm-3m", "property": "point defect", "of": {"defect": "Ba on Cs's site"}, "method": {"name": "HSE06 supercell at one k-point, with the atoms held where r²SCAN+rVV10 left them after a search in PBEsol, and corrected for its size", "program": "VASP 6.6.1, with our DFT code for the band gap and the permittivities, and pydefect 0.10.1 for the correction"}, "notes": ["Charges from +1 to −1 were calculated, in a supercell of 48 atoms whose images lie 12.1 Å apart. There, at one mean-value k-point, away from Γ, VASP relaxed 13 defect structures with PBEsol, and then, with r²SCAN+rVV10, the best at each charge that the defect held. A relaxation stops, often at its first step in the second functional, once it is predicted to gain under 4 meV more in the first or 8 meV in the second, and that gain is counted. One that runs out of steps may have up to 50 meV left. The size correction (after Kumagai and Oba) uses a static permittivity of 13.3.", "Only the nearest neighbours are listed, so longer bonds may be left out.", "A shallow level's depth isn't the hybrid's own, since the model takes its mass and permittivity from the study in r²SCAN.", "The remaining notes are on the crystal's structure and ground state.", "The gap in r²SCAN+rVV10 is typically 20 to 30% too narrow, by our tests.", "With spin–orbit coupling a gap in r²SCAN+rVV10 is usually too narrow, so it needn't be nearer the real one than the gap without."], "caution": "Some of these results are doubtful; see the notes after them.", "values": {"host_band_gap_eV": 1.77, "stable_charges": [1, 0], "further_charges_may_be_stable": true, "transition_levels": [{"charges": "+1/0", "above_valence_band_eV": 1.76, "below_conduction_band_eV": 0.01, "kind": "shallow donor"}]}, "structure": {"cell": {"a": 8.547}, "sites": [["Cs", "4a", 0, 0, 0], ["K", "8c", 0.25, 0.25, 0.25], ["Sb", "4b", 0.5, 0.5, 0.5]], "relaxed_in": "r²SCAN+rVV10", "starting_structure": "a calculated one from the Materials Project"}, "ground_state": {"method": "r²SCAN+rVV10", "program": "our DFT code", "energy_above_hull_meV_per_atom": 0, "magnetic_order": "none"}, "notes_on_the_results": {"notes": ["VASP then ran HSE06 on three of the defect's structures and on the perfect cell, with the atoms held. Those are the states that were stable in r²SCAN or might become so, and the hybrid hasn't tested any other charge. The valence-band top is the perfect cell's highest level, moved by r²SCAN's step from its k-point to the true top, and the gap of 1.8 eV is HSE06's by our DFT code. These values leave out spin–orbit coupling, which narrows the ground state's gap by 0.15 eV.", "As the Fermi level rises through the gap, the defect's charge goes from +1 to 0. (+1/0) is shallow: no deeper state of its electron was found, and a hydrogen-like model with a calculated band mass of 0.19 free-electron masses binds it by roughly 0.015 eV. No negative state was found to be stable in the gap (but no starting structure put a second electron into the first one's distortion).", "Counting from the valence-band top, the study from r²SCAN+rVV10's energies, in the same gap, has (+1/0) at 1.67 eV. That study's energy at a charge of 0 isn't plain r²SCAN's, whose self-interaction tends to spread a carrier. The trapped electron's energy is taken from its orbital, as calculated in the same structure without that carrier. Not all of that study's levels are settled.", "At a charge of +1, it has 7 K at 3.44 to 4.02 Å and 3 Sb at 3.58 to 3.74 Å, where Cs had 8 K at 3.70 Å and 6 Sb at 4.27 Å (of which 1 K is now 4.26 Å away and 3 Sb are now 4.75 to 4.79 Å away), and lies 0.8 Å off the site.", "At a charge of −1 the extra electrons spread widely from each of the search's usual starting structures that settled in PBEsol, whose conduction band lies too low. So four distorted starting structures were relaxed again at a k-point where that band lies 0.41 eV higher. The lowest structure that kept those electrons localised wasn't the best at that charge back at the usual k-point. A DX centre isn't ruled out."], "on_the_method": {"known_error": "Twenty donors' levels were 0.13 eV from measured ones on average, but the eight deeper than 0.1 eV were 0.3 off and the worst 1.2."}}, "run_times": {"this_property": ["Our DFT code, r²SCAN single point, 2 runs (4 atoms): 3 s (4×4×4 k-mesh) and 3 s (6×6×6 k-mesh) on 4 vCPUs (AMD EPYC).", "Our DFT code, r²SCAN single point with band energies, 2 runs (4 atoms, 4×4×4 k-mesh): 3 s (bands at 11 k-points) and 4 s (bands at 32 k-points) on 4 vCPUs (AMD EPYC).", "Our DFT code, HSE06 single point with band energies (4 atoms, 4×4×4 k-mesh, bands at 1 k-point): 14 s on 16 vCPUs (AMD EPYC).", "Our DFT code, r²SCAN single point with band energies (4 atoms, 5×5×5 k-mesh, bands at 4 k-points): 5 s on 4 vCPUs (AMD EPYC).", "Our DFT code, r²SCAN DFPT Γ-point phonons, permittivity and Born charges with their ground state (4 atoms, 5×5×5 k-mesh, further k-points of its own for the field's response): 35 s on 4 vCPUs (AMD EPYC).", "pydefect, finite-size charge corrections, 17 runs: 2 to 3 s each on 4 vCPUs, summing to 40 s.", "Its runs, timed or not, include those on the perfect crystal, and the semilocal search for the defect's structures."]}}